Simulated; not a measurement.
{"formula": "CuNbF6", "space_group": "Fm-3m", "property": "surface energy and band edges", "of": {"face": "(1 1 1)", "termination": "half a plane of Cu, with 3 F at 1.24 Å beneath it as cut"}, "method": {"name": "r²SCAN on a slab, with HSE06 for the band edges that are marked so", "program": "dft", "known_error": "In our tests on ten faces, ionisation energies were on average 0.4 eV off in HSE06 and 0.8 in r²SCAN, and up to 1.1 and 1.7 too low (MgO), and seven faces' affinities 0.3 and 0.4 eV off on average, and up to 0.9 and 1.2; the surface energy is untested."}, "notes": ["The band edges are the crystal's own, and leave out the face's states in the gap.", "The cut leaves half of one plane on each side, and a face that ends in a whole plane can have very different values.", "The cut breaks 10.5 Cu–F (2.15 Å) bonds per nm², for the two new faces together.", "The slab is bare and stoichiometric. A learned potential (PET-OMat) chose its cut and starting positions, from which r²SCAN relaxed it, with its middle held. A reconstruction may have been missed.", "The remaining notes are on the crystal's structure and ground state.", "r²SCAN puts Cu's and Ag's filled d levels too high, so such a compound's gap is typically 1 to 2 eV too narrow, and can close."], "caution": "Some of these results are doubtful; see the notes after them.", "structure": {"cell": {"a": 8.13}, "sites": [["Cu", "4a", 0, 0, 0], ["Nb", "4b", 0.5, 0.5, 0.5], ["F", "24e", 0.2643, 0, 0]], "relaxed_in": "r²SCAN", "starting_structure": "a calculated one from the Open Quantum Materials Database", "slab": {"atoms": 80, "thickness_A": 23.5, "surface_cell": {"a": 5.75, "b": 9.96, "gamma": 90.0}}}, "values": {"surface_energy_J_per_m2": 0.17, "ionisation_energy_eV": 4.96, "electron_affinity_eV": 4.26, "ionisation_energy_hse06_eV": 5.93, "electron_affinity_hse06_eV": 3.97, "gap_at_face_eV": 0.54, "empty_surface_states_below_conduction_bottom_eV": 0.16, "tensile_surface_stress_averaged_over_directions_N_per_m": 0.1, "outer_atoms_move_out_from_slab_middle_A": {"Cu": -1.3}}, "ground_state": {"method": "r²SCAN", "program": "dft", "energy_above_hull_meV_per_atom": 46, "magnetic_order": "none"}, "notes_on_the_results": {"notes": ["Relaxing moves Cu atoms by up to 1.3 Å, so the values are of a face that has rearranged, and may no longer end as it was cut."]}, "run_times": {"this_property": ["The learned potential PET-OMat, first guess at the structure, which DFT may not use (8 atoms): 10 s on 4 vCPUs (AMD EPYC).", "The learned potential PET-OMat, screening and relaxations of candidate slabs, 3 runs (at most 128 atoms): from 2.8 min (1 face) to 8.0 min (7 faces) on 16 vCPUs (AMD EPYC), summing to 14 min.", "r²SCAN relaxation in a fixed cell, 6 runs (cell with vacuum): from 10 s (24 atoms, 16 k-points, 4 steps) to 62 s (80 atoms, 12 k-points, 7 steps) on 16 vCPUs (AMD EPYC), summing to 2.8 min.", "r²SCAN single point, 6 runs: from 10 s (8 atoms, 225 k-points) to 27 s (16 atoms, 120 k-points) on 4 vCPUs (AMD EPYC), summing to 98 s.", "r²SCAN single point, 6 runs (cell with vacuum): from 12 s (48 atoms, 15 k-points) to 37 s (80 atoms, 15 k-points) on 16 vCPUs (AMD EPYC), summing to 2.0 min.", "r²SCAN single point with band energies, 3 runs (cell with vacuum): from 26 s (40 atoms, 25 k-points, bands at 17 k-points) to 97 s (48 atoms, 20 k-points, bands at 22 k-points) on 16 vCPUs (AMD EPYC), summing to 3.1 min.", "r²SCAN single point with band energies (8 atoms, 5×5×5 k-mesh, bands at 1 k-point): 4 s on 4 vCPUs (AMD EPYC).", "HSE06 single point with band energies (8 atoms, 5×5×5 k-mesh, bands at 1 k-point): 10 s on 16 vCPUs (AMD EPYC).", "HSE06 single point, 3 runs (cell with vacuum): from 24 s (24 atoms, 9 k-points) to 74 s (48 atoms, 6 k-points) on 16 vCPUs (AMD EPYC), summing to 2.1 min.", "Together these used 6.7 vCPU-hours.", "These runs were for 3 cuts of its faces together."]}}